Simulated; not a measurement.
{"material": "amorphous SiO₂/largely crystalline HfO₂ with an oxide layer of 50% Ba and 50% Te", "family": "dipole layers between amorphous silica and largely crystalline hafnia", "design": {"dopant": "Te", "codopant": "Ba", "share": 50}, "added_cations_1e14_per_cm2": {"Ba": 3.63, "Te": 3.63}, "method": "Learned potentials made this structure. NEP89 quenched the two films, and PET-MAD relaxed them, and then, with every mass set to 25 u, melted the middle of the stack at 5000 K, held it at 3200 K for 4.5 ps, cooled it to 1400 K in 9 ps and then to 100 K, and relaxed it. r²SCAN at 500 eV (PAW, Γ point, dipole correction) then relaxed it for up to 12 steps, towards 0.12 eV/Å. Atoms tagged 0 stayed where the potentials put them, and those tagged 2 moved as one body. The undoped stacks' and crystalline oxides' values were calculated beforehand in the DFT code, with the same PAW files. A threshold shift is the vacuum step of a blank, which is the same stack with a layer of HfO₂, less this stack's.", "check_against_measurements": "This method missed its check: for six elements, differences between mean shifts were 0.32 V off, where 0.25 was allowed and predicting no change gives 0.44. That supports a large change's direction, and not its size. The other quantities are unchecked. No measured shift was compared for Ba. No measured shift was compared for Te.", "limits": "There is no silicon channel, gate metal or fixed charge, and the layer was put at the interface by hand. The potentials have no explicit long-range electrostatics. PET-MAD's energies favour large dipoles more than r²SCAN's do, so it probably exaggerates differences between layers. The slab's free faces can set its gap. The melt's height is fixed by an assumed volume for each oxide, which the added thickness mostly repeats.", "note": "This is one small glass. Its step scatters from glass to glass by 0.6 to 1.2 V, depending on the layer, so only the mean of many is a prediction. A state's shares are as the DFT code divides it among the atoms, and another division would give other shares.", "zero_of_the_shifts": "The blank only adds HfO₂ to HfO₂, which should shift nothing, yet its vacuum step lies 0.26 ± 0.05 V from that of the stack with no layer, for an unknown cause. So the zero of these shifts is unsure by about that much, and those from the blank were mostly more negative than the measured ones.", "threshold_shift_of_all_cells_V": {"mean": -1.042, "standard_error": 0.08, "cells": 127, "mean_from_the_stack_with_no_layer": -0.766}, "r2SCAN": {"vacuum_step_hafnia_less_silica_eV": -1.603, "slab_gap_eV": 3.429, "highest_filled_state_shares": {"O": 0.94, "Si": 0.04, "Hf": 0.0, "Ba": 0.02, "Te": 0.0}, "lowest_empty_state_shares": {"O": 0.39, "Si": 0.0, "Hf": 0.61, "Ba": 0.0, "Te": 0.0}, "threshold_shift_V": -0.093, "largest_force_left_eV_per_angstrom": 0.095, "dopants": {"Ba": {"effective_coordination_number": 5.68, "oxygen_bond_angstrom": 2.717, "share_of_its_oxygens_on_Si": 0.47, "share_of_its_oxygens_on_Hf": 0.37}, "Te": {"effective_coordination_number": 3.18, "oxygen_bond_angstrom": 1.912, "share_of_its_oxygens_on_Si": 0.33, "share_of_its_oxygens_on_Hf": 0.25}}, "Si_O_Si_bridges": 41, "oxygens_on_one_Si": 14, "O_O_bonds": 0}, "structure_from_the_learned_potentials": {"cell_angstrom": [10.5, 10.5, 30.0], "elements": "O O O O O Si Si O O O O O O O Si O O Si O O O Si Si Si Si O O Si O O O Si O Si O O O O O O O Si O O O Si O Si O O Si Si O O Si O Si O O Si Si O O O Si O Si O O Si O Si O O O O Hf Hf O Hf Hf O O O O O O O O Hf O O Hf Hf O Hf O Hf Hf O O O Hf O Hf Hf O Hf O Hf O O O O Hf O Hf Hf O Hf O Hf O Hf O O O O O O O O O O O O O O O Hf Hf Hf O O O O Ba Te O Te O Ba Ba Ba Te O O O O O O O Te O", "tags": "00010000110000011110000101110100111110010010011010111110110100111001111021121221221111122221212221111121122211212212122211121112221211222121211211111111111111111111", "positions_angstrom": [[8.595, 2.858, 5.3], [7.49, 2.323, 7.61], [4.572, 2.184, 7.894], [4.31, 6.69, 12.048], [8.938, 7.068, 8.551], [7.246, 3.088, 6.201], [4.482, 1.883, 6.305], [7.182, 4.684, 6.483], [7.693, 5.525, 10.731], [6.096, 3.567, 9.764], [0.291, 10.341, 7.964], [3.583, 8.041, 5.848], [9.866, 8.601, 6.258], [5.073, 6.066, 6.412], [10.054, 2.414, 5.902], [10.128, 6.834, 14.728], [0.981, 9.265, 12.436], [5.211, 2.233, 9.405], [5.884, 0.9, 9.856], [5.875, 2.416, 5.621], [7.478, 7.368, 6.449], [3.532, 6.531, 6.452], [8.811, 2.454, 8.532], [4.543, 8.27, 11.946], [6.568, 6.095, 6.986], [8.733, 3.658, 9.556], [1.905, 8.176, 10.099], [7.48, 3.888, 10.621], [2.935, 6.519, 7.972], [1.969, 5.595, 12.158], [10.207, 0.818, 5.564], [3.209, 9.513, 6.435], [8.221, 7.272, 12.941], [0.635, 8.555, 11.032], [2.019, 8.281, 14.718], [2.54, 0.101, 10.295], [9.039, 1.144, 9.451], [2.65, 5.409, 5.638], [6.499, 6.269, 8.607], [3.82, 2.451, 10.345], [4.184, 0.282, 6.06], [2.167, 3.931, 6.179], [0.93, 5.299, 9.81], [8.343, 9.506, 8.077], [10.048, 2.59, 7.512], [7.701, 6.712, 9.63], [7.581, 3.037, 11.95], [9.527, 10.202, 8.974], [9.972, 5.124, 12.555], [0.786, 3.398, 5.476], [3.497, 5.341, 11.664], [2.144, 9.453, 13.617], [10.08, 9.5, 10.29], [4.412, 8.739, 10.385], [0.558, 5.678, 11.395], [2.064, 4.099, 7.813], [3.07, 9.219, 9.631], [3.574, 9.218, 12.838], [1.741, 9.798, 5.84], [9.185, 6.165, 13.59], [8.673, 8.107, 7.282], [3.147, 9.31, 8.038], [10.409, 7.158, 11.293], [6.004, 8.623, 12.523], [7.592, 8.497, 12.088], [3.262, 2.797, 5.774], [2.335, 5.307, 8.884], [7.527, 8.059, 10.511], [9.698, 9.37, 16.412], [9.147, 0.225, 17.172], [8.214, 9.913, 12.44], [0.245, 10.005, 6.374], [4.008, 2.699, 24.634], [2.757, 2.704, 20.827], [8.017, 2.529, 20.204], [1.566, 2.698, 24.694], [9.115, 0.97, 20.534], [2.715, 4.447, 24.269], [9.216, 7.947, 22.68], [1.244, 9.637, 19.244], [0.127, 6.197, 23.17], [9.256, 9.702, 24.63], [1.81, 9.265, 17.398], [5.004, 8.091, 18.922], [10.401, 9.692, 21.024], [2.169, 7.593, 19.719], [1.177, 2.268, 11.461], [9.256, 2.702, 24.632], [6.814, 2.699, 24.687], [2.714, 0.947, 24.268], [6.495, 0.95, 22.869], [10.079, 6.238, 20.917], [7.961, 4.449, 24.261], [1.385, 2.958, 19.434], [1.566, 9.696, 24.693], [0.129, 2.699, 23.164], [9.218, 0.956, 22.676], [0.802, 6.239, 19.125], [3.871, 0.976, 20.469], [7.471, 7.846, 19.285], [4.782, 3.438, 16.482], [5.186, 2.666, 21.05], [2.715, 7.946, 24.27], [6.193, 6.181, 16.918], [6.128, 6.296, 18.992], [5.377, 6.2, 23.16], [6.491, 4.45, 22.87], [7.962, 7.948, 24.262], [4.148, 4.114, 12.46], [4.064, 4.288, 20.611], [3.968, 0.95, 22.682], [1.133, 6.332, 17.169], [6.815, 6.2, 24.686], [4.008, 9.702, 24.64], [9.027, 8.119, 20.525], [3.966, 7.953, 22.683], [3.867, 8.121, 20.595], [7.964, 0.95, 24.26], [1.243, 0.948, 22.878], [0.13, 9.697, 23.163], [2.218, 4.869, 19.786], [8.941, 4.246, 20.534], [10.281, 4.291, 18.971], [5.377, 2.699, 23.161], [4.909, 6.254, 20.949], [10.268, 8.074, 18.98], [0.006, 2.592, 20.986], [1.241, 4.45, 22.883], [1.568, 6.197, 24.7], [4.011, 6.2, 24.636], [2.695, 9.808, 20.707], [6.816, 9.7, 24.688], [5.207, 9.72, 21.035], [9.988, 0.456, 18.687], [9.212, 4.455, 22.677], [3.964, 4.453, 22.68], [9.256, 6.198, 24.641], [7.425, 5.333, 20.1], [1.243, 7.944, 22.881], [6.38, 9.716, 19.15], [5.377, 9.7, 23.164], [0.718, 8.049, 16.17], [4.912, 0.57, 18.814], [6.493, 7.95, 22.871], [4.786, 4.713, 18.796], [4.6, 2.035, 14.219], [9.992, 1.089, 13.119], [7.789, 6.751, 16.042], [7.622, 10.398, 17.728], [4.788, 3.863, 14.336], [2.11, 1.082, 19.038], [10.226, 4.041, 16.209], [5.993, 0.974, 12.277], [3.336, 0.936, 16.446], [3.51, 4.728, 17.0], [2.186, 3.38, 17.481], [8.844, 5.963, 17.317], [3.039, 4.503, 15.006], [1.877, 0.372, 14.273], [7.842, 9.939, 20.584], [3.461, 5.121, 10.042], [9.394, 1.536, 16.277], [2.054, 1.919, 9.908], [8.134, 5.325, 14.638]]}, "structure_after_r2SCAN": {"cell_angstrom": [10.5, 10.5, 30.0], "elements": "O O O O O Si Si O O O O O O O Si O O Si O O O Si Si Si Si O O Si O O O Si O Si O O O O O O O Si O O O Si O Si O O Si Si O O Si O Si O O Si Si O O O Si O Si O O Si O Si O O O O Hf Hf O Hf Hf O O O O O O O O Hf O O Hf Hf O Hf O Hf Hf O O O Hf O Hf Hf O Hf O Hf O O O O Hf O Hf Hf O Hf O Hf O Hf O O O O O O O O O O O O O O O Hf Hf Hf O O O O Ba Te O Te O Ba Ba Ba Te O O O O O O O Te O", "tags": "00010000110000011110000101110100111110010010011010111110110100111001111021121221221111122221212221111121122211212212122211121112221211222121211211111111111111111111", "positions_angstrom": [[8.595, 2.858, 5.3], [7.49, 2.323, 7.61], [4.572, 2.184, 7.894], [4.31, 6.663, 12.034], [8.938, 7.068, 8.551], [7.246, 3.088, 6.201], [4.482, 1.883, 6.305], [7.182, 4.684, 6.483], [7.69, 5.524, 10.724], [6.095, 3.58, 9.733], [0.291, 10.341, 7.964], [3.583, 8.041, 5.848], [9.866, 8.601, 6.258], [5.073, 6.066, 6.412], [10.054, 2.414, 5.902], [10.294, 6.737, 14.581], [1.06, 9.297, 12.374], [5.235, 2.23, 9.388], [5.949, 0.9, 9.783], [5.875, 2.416, 5.621], [7.478, 7.368, 6.449], [3.532, 6.531, 6.452], [8.811, 2.454, 8.532], [4.629, 8.218, 11.876], [6.568, 6.095, 6.986], [8.727, 3.65, 9.565], [1.957, 8.138, 10.09], [7.461, 3.892, 10.611], [2.935, 6.519, 7.972], [2.018, 5.45, 12.146], [10.207, 0.818, 5.564], [3.209, 9.513, 6.435], [8.283, 7.19, 12.914], [0.68, 8.536, 11.006], [2.189, 8.188, 14.513], [2.636, 0.051, 10.321], [9.047, 1.142, 9.455], [2.65, 5.409, 5.638], [6.499, 6.269, 8.607], [3.844, 2.405, 10.329], [4.184, 0.282, 6.06], [2.167, 3.931, 6.179], [0.937, 5.311, 9.783], [8.343, 9.506, 8.077], [10.048, 2.59, 7.512], [7.707, 6.702, 9.619], [7.52, 3.057, 11.954], [9.527, 10.202, 8.974], [10.006, 5.013, 12.448], [0.786, 3.398, 5.476], [3.554, 5.289, 11.629], [2.273, 9.436, 13.499], [10.103, 9.451, 10.259], [4.501, 8.652, 10.304], [0.62, 5.626, 11.373], [2.064, 4.099, 7.813], [3.131, 9.173, 9.623], [3.691, 9.249, 12.705], [1.741, 9.798, 5.84], [9.288, 6.08, 13.487], [8.673, 8.107, 7.282], [3.147, 9.31, 8.038], [10.509, 7.129, 11.365], [6.078, 8.531, 12.505], [7.669, 8.433, 12.083], [3.262, 2.797, 5.774], [2.335, 5.307, 8.884], [7.577, 8.05, 10.499], [9.986, 9.282, 16.197], [9.46, 0.142, 16.953], [8.305, 9.834, 12.453], [0.245, 10.005, 6.374], [4.374, 2.562, 24.393], [3.109, 2.57, 20.569], [8.38, 2.415, 19.971], [1.932, 2.562, 24.454], [9.464, 0.847, 20.296], [3.082, 4.311, 24.028], [9.582, 7.811, 22.439], [1.593, 9.509, 19.017], [0.493, 6.06, 22.929], [9.623, 9.566, 24.389], [2.126, 9.112, 17.179], [5.351, 7.958, 18.705], [10.753, 9.555, 20.777], [2.519, 7.464, 19.489], [1.196, 2.206, 11.347], [9.622, 2.566, 24.392], [7.181, 2.563, 24.446], [3.081, 0.811, 24.027], [6.862, 0.814, 22.628], [10.474, 6.111, 20.69], [8.328, 4.313, 24.02], [1.735, 2.823, 19.18], [1.932, 9.56, 24.452], [0.495, 2.563, 22.923], [9.584, 0.819, 22.436], [1.164, 6.1, 18.904], [4.222, 0.849, 20.231], [7.821, 7.746, 19.025], [5.114, 3.377, 16.264], [5.538, 2.523, 20.816], [3.081, 7.81, 24.029], [6.445, 6.081, 16.746], [6.482, 6.163, 18.818], [5.743, 6.064, 22.919], [6.858, 4.314, 22.63], [8.328, 7.812, 24.021], [4.306, 4.077, 12.346], [4.417, 4.15, 20.378], [4.334, 0.814, 22.442], [1.426, 6.171, 16.94], [7.182, 6.064, 24.445], [4.375, 9.566, 24.399], [9.375, 7.977, 20.276], [4.333, 7.817, 22.442], [4.214, 7.991, 20.361], [8.331, 0.814, 24.019], [1.61, 0.812, 22.638], [0.497, 9.561, 22.922], [2.586, 4.733, 19.528], [9.308, 4.119, 20.308], [10.627, 4.162, 18.732], [5.744, 2.563, 22.92], [5.275, 6.126, 20.722], [10.608, 7.935, 18.73], [0.371, 2.459, 20.751], [1.608, 4.314, 22.642], [1.934, 6.061, 24.46], [4.377, 6.064, 24.396], [3.056, 9.676, 20.468], [7.182, 9.564, 24.447], [5.57, 9.588, 20.799], [10.329, 0.354, 18.444], [9.579, 4.319, 22.437], [4.33, 4.317, 22.439], [9.623, 6.062, 24.401], [7.84, 5.295, 19.952], [1.61, 7.807, 22.64], [6.723, 9.587, 18.934], [5.743, 9.564, 22.924], [0.962, 7.921, 16.001], [5.246, 0.432, 18.581], [6.859, 7.814, 22.63], [5.203, 4.555, 18.607], [4.755, 2.001, 14.045], [10.12, 1.022, 13.147], [8.028, 6.705, 15.929], [7.943, 10.327, 17.519], [5.097, 3.799, 14.126], [2.45, 0.946, 18.799], [10.474, 3.986, 16.008], [6.11, 0.857, 12.184], [3.635, 0.833, 16.253], [3.837, 4.635, 16.802], [2.518, 3.263, 17.229], [9.089, 5.894, 17.174], [3.426, 4.576, 14.846], [2.044, 0.332, 14.204], [8.204, 9.813, 20.35], [3.481, 5.096, 10.009], [9.691, 1.443, 16.038], [2.121, 1.826, 9.84], [8.279, 5.259, 14.572]]}, "run_times": ["melt and quench of 2 cells with the learned potential PET-MAD, 64 runs (164 atoms): 2,436 to 5,922 s each on 4 vCPUs (AMD EPYC, Intel Xeon).", "r²SCAN relaxation, 127 runs (164 atoms): 134 to 1,048 s each on 16 vCPUs (AMD EPYC, Intel Xeon).", "HSE06 single point, 4 runs (164 atoms): 400 to 877 s each on 16 vCPUs (AMD EPYC, Intel Xeon)."]}